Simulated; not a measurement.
{"formula": "In2HfF6", "space_group": "P-3m1", "property": "infrared spectrum", "method": {"name": "r²SCAN+rVV10, from the harmonic vibrations at Γ and the Born charges, with the response to a field in r²SCAN", "program": "dft", "known_error": "In our tests of r²SCAN on 200 measured infrared and Raman lines of 41 crystals, half of the frequencies were within 1.6% and nine in ten within 7%, soft ones worst, but no intensity was compared with a measurement."}, "notes": ["By symmetry, the optical modes are 3A1g + 4Eg, seen in Raman spectra alone; 3A2u + 4Eu, seen in infrared spectra alone; and A1u + A2g, seen in neither.", "Only a few kinds of bond are examined in naming a mode's motion, so it may also stretch others.", "The lines are at their harmonic, transverse frequencies, and a negative one is imaginary. Stability away from Γ wasn't calculated. Intensities are areas, averaged over directions and for a mole of the formula as it's written. A relative one has the largest as 100, and is null where symmetry forbids the line. Brackets give the direction of the field that is absorbed. Only the main shares of the kinetic energy are given.", "The values leave out spin–orbit coupling."], "caution": "Some of these results are doubtful; see the notes after them.", "values": {"infrared_active_lines": 7, "strongest_line_cm-1": 444, "its_intensity_km_per_mol": 2457, "total_intensity_km_per_mol": 4406, "highest_polar_longitudinal_frequency_cm-1": 601, "lines": [{"frequency_cm-1": -23, "symmetry": "Eg", "relative_intensity": null, "raman_active": true, "kinetic_energy": "F 92%", "motion": "turns HfF₆ groups"}, {"frequency_cm-1": 29, "symmetry": "A2g", "relative_intensity": null, "raman_active": false, "kinetic_energy": "F 100%", "motion": "turns HfF₆ groups"}, {"frequency_cm-1": 78, "symmetry": "Eu (⊥ c)", "relative_intensity": 5, "raman_active": false, "kinetic_energy": "F 53%, In 39%"}, {"frequency_cm-1": 89, "symmetry": "Eg", "relative_intensity": null, "raman_active": true, "kinetic_energy": "In 92%"}, {"frequency_cm-1": 95, "symmetry": "A1u", "relative_intensity": null, "raman_active": false, "kinetic_energy": "F 100%", "motion": "bends HfF₆ groups"}, {"frequency_cm-1": 114, "symmetry": "A1g", "relative_intensity": null, "raman_active": true, "kinetic_energy": "In 94%"}, {"frequency_cm-1": 134, "symmetry": "Eu (⊥ c)", "relative_intensity": 8, "raman_active": false, "kinetic_energy": "F 85%", "motion": "bends HfF₆ groups"}, {"frequency_cm-1": 148, "symmetry": "A2u (∥ c)", "relative_intensity": 12, "raman_active": false, "kinetic_energy": "In 48%, F 45%"}, {"frequency_cm-1": 184, "symmetry": "Eu (⊥ c)", "relative_intensity": 4, "raman_active": false, "kinetic_energy": "F 53%, Hf 42%", "motion": "bends HfF₆ groups"}, {"frequency_cm-1": 193, "symmetry": "A2u (∥ c)", "relative_intensity": 3, "raman_active": false, "kinetic_energy": "F 46%, Hf 46%", "motion": "bends HfF₆ groups"}, {"frequency_cm-1": 223, "symmetry": "Eg", "relative_intensity": null, "raman_active": true, "kinetic_energy": "F 100%", "motion": "bends HfF₆ groups"}, {"frequency_cm-1": 246, "symmetry": "A1g", "relative_intensity": null, "raman_active": true, "kinetic_energy": "F 94%", "motion": "bends HfF₆ groups"}, {"frequency_cm-1": 444, "symmetry": "Eu (⊥ c)", "relative_intensity": 100, "raman_active": false, "kinetic_energy": "F 87%", "motion": "stretches Hf–F antisymmetrically"}, {"frequency_cm-1": 470, "symmetry": "A2u (∥ c)", "relative_intensity": 48, "raman_active": false, "kinetic_energy": "F 87%", "motion": "stretches Hf–F antisymmetrically"}, {"frequency_cm-1": 487, "symmetry": "Eg", "relative_intensity": null, "raman_active": true, "kinetic_energy": "F 100%", "motion": "stretches Hf–F antisymmetrically"}, {"frequency_cm-1": 626, "symmetry": "A1g", "relative_intensity": null, "raman_active": true, "kinetic_energy": "F 99%", "motion": "stretches Hf–F symmetrically"}]}, "structure": {"cell": {"a": 5.722, "c": 6.369}, "sites": [["In", "2d", "1/3", "2/3", 0.4284], ["Hf", "1a", 0, 0, 0], ["F", "6i", 0.1637, 0.8363, 0.1833]], "relaxed_in": "r²SCAN+rVV10", "starting_structure": "a calculated one, made by putting other elements into a structure from the Materials Project or the Crystallography Open Database and relaxing it with the learned potential PET-OMat"}, "ground_state": {"method": "r²SCAN+rVV10", "program": "dft", "energy_above_hull_meV_per_atom": 66, "magnetic_order": "none"}, "notes_on_the_results": {"notes": ["The Born charges, as means over directions and each element's atoms, are 1.85 for In, 5.53 for Hf and −1.54 for F. A line's dipole needn't follow from the mean Born charges, since their principal values run from −3.35 to −0.55 for F.", "The lowest vibration at Γ, at 23i cm⁻¹, is too near zero to tell whether the crystal would distort.", "The remaining notes are on the crystal's structure and ground state.", "At its size, the gap in r²SCAN+rVV10 is typically 20 to 40% too narrow, by our tests, and can be under half the real one."]}, "run_times": {"this_property": ["r²SCAN+rVV10 finite-difference Γ-point phonons with their ground state (9 atoms, 5×5×5 k-mesh): 34 s on 16 vCPUs (AMD EPYC).", "r²SCAN DFPT permittivity and Born charges with their ground state (9 atoms, 5×5×5 k-mesh, further k-points of its own for the field's response): 26 s on 16 vCPUs (AMD EPYC).", "Together these used 16 vCPU-minutes."]}}